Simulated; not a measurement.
{"formula": "ZrVGe", "space_group": "I4/mmm", "property": "Bader charges", "method": {"name": "r²SCAN, with Bader's analysis of the density", "program": "our DFT code", "known_error": "In our tests on over 100 crystals, our DFT code's and VASP's mean charges of an element differed by 0.01 e in the median, and by about 0.3 e at most, in perchlorates, where our DFT code's match a calculation with all the electrons."}, "notes": ["A Bader charge is not an oxidation state: in a salt it's usually smaller, and in an alloy it also counts how the atoms share the space.", "Our own script averages the atoms' charges, and gives any maximum of the density on a bond between two like atoms of a non-metal or metalloid to those atoms.", "Electrons between the atoms, as in an electride, count as an atom's unless the density has a maximum there."], "caution": "The crystal's structure or ground state is in some doubt; see the notes after the results.", "structure": {"cell": {"a": 3.759, "c": 14.55}, "sites": [["Zr", "4e", 0, 0, 0.1763], ["V", "4c", 0, 0.5, 0], ["Ge", "4e", 0, 0, 0.3721]], "relaxed_in": "r²SCAN", "starting_structure": "a calculated one from the Materials Project"}, "values": {"mean_charges_e": {"Zr": 1.35, "V": 0.48, "Ge": -1.82}, "mean_basin_volumes_Å3": {"Zr": 15.5, "V": 13.1, "Ge": 22.7}}, "ground_state": {"method": "r²SCAN", "program": "our DFT code", "energy_above_hull_meV_per_atom": 0, "magnetic_order": "antiferromagnetic"}, "notes_on_the_results": {"notes": ["The remaining notes are on the crystal's structure and ground state.", "Only some starts reach its moments, and DFT often gives such a metal moments that the real one lacks, so this one's may not be real."]}, "run_times": {"this_property": ["Our DFT code, r²SCAN single point with Bader charges (12 atoms, 512 k-points, spin-polarised): 23 s on 16 vCPUs (AMD EPYC)."]}}